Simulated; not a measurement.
{"formula": "GeNbTe", "space_group": "P4/nmm", "property": "plasma frequency and Fermi velocity", "method": {"name": "r²SCAN+rVV10", "program": "The DFT code and BoltzTraP2 26.3.1", "known_error": "In our tests on 28 metals, its plasma frequencies missed the measured ones by 13% in the median and were mostly too high, most of all in the magnets Fe and FeSn, at 1.7 and 2.6 times the measured."}, "notes": ["BoltzTraP2 interpolated the bands from 164 irreducible k-points. The sums over the Fermi surface are at 300 K, without spin–orbit coupling. The plasma frequency is Drude's, unscreened. All electrons are taken to have one mean free path λ, which isn't calculated. Correlations that make electrons heavier are left out."], "values": {"plasma_frequency_eV": 3.29, "rms_fermi_velocity_1e5_m_per_s": 4.35, "resistivity_times_mean_free_path_1e-16_ohm_m2": 20.5, "lowest_plasma_frequency_eV": 1.56, "highest_plasma_frequency_eV": 3.87, "resistivity_times_mean_free_path_along_best_axis_1e-16_ohm_m2": 14.9, "resistivity_times_mean_free_path_along_worst_axis_1e-16_ohm_m2": 85.3}, "structure": {"origin_choice": 2, "cell": {"a": 3.619, "c": 10.038}, "sites": [["Ge", "2a", 0.75, 0.25, 0], ["Nb", "2c", 0.25, 0.25, 0.2002], ["Te", "2c", 0.25, 0.25, 0.6628]], "relaxed_in": "r²SCAN+rVV10", "starting_structure": "a calculated one from the Alexandria database"}, "ground_state": {"method": "r²SCAN+rVV10", "program": "dft", "energy_above_hull_meV_per_atom": 59, "magnetic_order": "none"}, "notes_on_the_results": {"notes": ["The plasma frequency is 3.87 eV in the ab plane and 1.56 along c, with a root mean square of 3.29. On their own k-mesh, these sums have 0.48 states per eV and atom at the Fermi level.", "The resistivity times λ is 14.9 × 10⁻¹⁶ Ω m² in the ab plane and 85.3 along c, with a harmonic mean of 20.5."]}, "run_times": {"this_property": ["r²SCAN+rVV10 single point with band energies (6 atoms, 324 k-points, bands at 72 k-points): 19 s on 4 vCPUs (Intel Xeon).", "r²SCAN+rVV10 single point with band energies, 2 runs (6 atoms, 324 k-points): 8 s (bands at 164 k-points) and 12 s (bands at 320 k-points) on 16 vCPUs.", "BoltzTraP2, band interpolation and Boltzmann transport, 2 runs (6 atoms, 3 bands): 2 s (72 irreducible k-points) and 3 s (164 irreducible k-points) on 4 vCPUs (AMD EPYC).", "Together these used 6.9 vCPU-minutes."]}}